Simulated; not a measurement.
{"formula": "HfCoAl", "space_group": "P-62m", "property": "optical response and colour of a metal", "method": {"name": "r²SCAN", "program": "dft", "known_error": "In our tests on 21 metals, its reflectance near 633 nm missed the measured one by 4 percentage points in the median, but by 19 to 28 in copper, TiN and AuAl₂, and in an earlier test by 38 in VN."}, "notes": ["The spectrum is that of independent particles, without local fields or spin–orbit coupling. The free electrons' damping isn't calculated, but taken as 0.1 eV. The transitions between bands are smeared by 0.1 eV, and their lifetimes, which would smooth peaks and dips, are left out.", "A reflectance is a flat surface's at normal incidence, and the colour is that of its mirror reflection in daylight. They and ε are means over polarisations. The film is free-standing and has that mean ε, and the sunlight is AM1.5G. The sphere is far smaller than the wavelength, and a value for a range is a mean over photon energy. The dip is the lowest clear local minimum from 390 to 750 nm, and its place is only rough.", "These are the figures of the magnetic order that is given, and can change much with that order. The plasma energy and colour can be far off if the moments are false. Its magnetic order, with its orbitals, has less symmetry than the structure, and so adds to any difference between polarisations. Domains, or warmth, would average that part out.", "The lowest plasmon is taken as the first energy at which ε₁ rises through zero with an ε₂ under 2, or under 5 if that zero is sharp. The strongest peak of energy loss can lie far higher. Over 8 eV ε₁ often grazes zero, so the plasmon can be many eV wide, and another zero could have counted. Its energy hasn't been tested against measurement.", "The remaining notes are on the crystal's structure and ground state.", "r²SCAN puts the magnetic metals Cr, Fe and Co too low in energy beside many of their compounds, so one that has been made can seem unstable, most of all where that element is among its competing phases.", "r²SCAN can give a metal moments that are too large, or that the real one lacks, and can choose the wrong order."], "caution": "The crystal's structure or ground state is in some doubt; see the notes after the results.", "structure": {"cell": {"a": 6.993, "c": 3.258}, "sites": [["Hf", "3f", 0.405, 0, 0], ["Co", "1a", 0, 0, 0], ["Co", "2d", "1/3", "2/3", 0.5], ["Al", "3g", 0.743, 0, 0.5]], "relaxed_in": "r²SCAN", "starting_structure": "a calculated one from the Open Quantum Materials Database"}, "values": {"unscreened_plasma_energy_of_free_electrons_eV": 2.62, "least_unscreened_plasma_energy_over_polarisations_eV": 2.14, "polarisation_of_plasmon_and_onset": "along c", "lowest_plasmon_eV": 17.58, "interband_onset_eV": null, "reflectance_percent": {"450 nm": 53, "550 nm": 58, "633 nm": 56, "650 nm": 55}, "permittivity_at_633_nm": {"ε1": 11, "ε2": 29}, "dip_in_reflectance": {"wavelength_nm": 400, "reflectance_percent": 50}, "interband_ε2": {"0.5 eV": 33, "0.75 eV": 21, "1 eV": 23, "1.25 eV": 21, "1.5 eV": 29, "2 eV": 29, "3 eV": 17, "5 eV": 8.5}, "colour_CIELAB": {"L*": 80, "a*": -3, "b*": 4, "C*": 5}, "sunlight_absorbed_by_an_opaque_piece_percent": 46, "daylight_through_a_10_nm_film_percent": 15, "width_of_hyperbolic_range_eV": 0.0, "absorption_of_a_small_sphere_in_water_um2_per_um3": {"400 to 700 nm": 11, "700 to 1350 nm": 3.2}, "mean_interband_ε2_from_800_to_2500_nm": 23}, "ground_state": {"method": "r²SCAN", "program": "dft", "energy_above_hull_meV_per_atom": 11, "magnetic_order": "ferrimagnetic", "kind_of_order_is_decided_in_this_method": false}, "notes_on_the_results": {"notes": ["The free electrons' plasma energy is 2.62 eV (2.1 across c and 3.4 along c). The plasmon is given for light polarised along c, where the crystal conducts best. That polarisation's ε₁ first rises through zero at 0.62 eV, but with an ε₂ of 16 that is too damped to count as a plasmon. The lowest zero that is sharp, or has little loss, is the plasmon at 17.58 eV.", "Up to 8 eV, the mean ε₂ of the transitions between bands has a local peak of 30 at 1.7 eV. For light polarised along c, the ε₂ of the transitions between bands is already over 1 at 0.3 eV, the lowest energy that is looked at, so no onset is given. A clear window, in which it stays under 1 just above the plasmon, is looked for only where the plasmon lies under 5 eV.", "The absorption of a small sphere of it in water has no strong, clear peak between 0.5 and 5 eV, but rises to 60 μm² per μm³ by 5 eV. The sphere's plasmon needs ε₁ near −3.5 and a small ε₂.", "From 2.41 eV to 3.50 eV, ε₁ is negative for one polarisation and positive for another, and that is the widest of several such stretches. But to count as hyperbolic it has to be larger in size than ε₂ in both, and no such range is 0.05 eV wide. Within that stretch it comes nearest at 2.92 eV, where ε is −2.4 + 17i across c and 3.7 + 18i along c.", "The remaining notes are on the crystal's structure and ground state.", "The magnetic order is undecided, since most of the net moment is that of Co spins, alone or in chains or layers, on which the other spins' couplings largely cancel, and no order was obtained that differs only in that these alternate."]}, "run_times": {"this_property": ["r²SCAN single point with independent-particle optics (9 atoms, 720 k-points, 73 empty bands, spin-polarised): 26 min on 16 vCPUs (AMD EPYC)."]}}